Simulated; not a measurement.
{"formula": "BiSCl", "space_group": "Pnma", "property": "the gap in a hybrid whose share of exact exchange follows the crystal's screening", "method": {"name": "a dielectric-dependent hybrid, starting from the crystal as relaxed in r²SCAN+rVV10", "program": "dft", "run_in": "DD-r²SCANH with spin–orbit coupling", "in_general": "DD-r²SCANH is r²SCAN with a share 1/ε∞ of exact exchange at every range. Elements beyond Ni bring spin–orbit coupling, except beside some lanthanides. Zero-point motion, narrowing wide gaps by up to 1 eV, is omitted. Allowing for both, over 39 solids (Riemelmoser et al., 2026, Nat. Commun. 17, 8323) its mean error was 0.1 eV for gaps under 4.5 eV and 0.4 above. HSE06 rivals it only below 2 eV. The DFT code gives the permittivity and the levels, and our own scripts find the band edges among them.", "caveats": ["This hybrid has no fitted number, but its authors chose r²SCAN as its base by agreement with measured band gaps, and this crystal may have been among those compared."]}, "structure": {"cell": {"a": 7.815, "b": 3.99, "c": 9.898}, "sites": [["Bi", "4c", 0.1394, 0.25, 0.1342], ["S", "4c", 0.3225, 0.25, 0.451], ["Cl", "4c", 0.0175, 0.25, 0.6909]], "relaxed_in": "r²SCAN+rVV10", "starting_structure": "a measured one from the Crystallography Open Database"}, "values": {"band_gap_by_DD-r²SCANH_in_eV": 2.21, "excess_of_the_least_direct_gap_over_the_band_gap_by_DD-r²SCANH_in_eV": 0.09, "electronic_permittivity_by_r²SCAN": 6.7}, "notes_on_the_results": {"notes": ["The DFT code calculated the crystal as relaxed in r²SCAN+rVV10, with no atom moved, in the dielectric-dependent hybrid DD-r²SCANH, which here is r²SCAN with 14.9% exact exchange at every range.", "That share is the inverse of the electronic permittivity, which by perturbation theory in r²SCAN is 6.70, the mean of the principal values 5.59, 6.57 and 7.93.", "Band gap in DD-r²SCANH, with spin–orbit coupling: 2.21 eV, indirect, from a point near k = (0, 0.17, 0) to Γ. At their nearest, the two edges' k-points lie 0.26 Å⁻¹ apart. The least direct gap is 2.30 eV, at Γ. Without the coupling the band gap is 2.91 eV. The change that the coupling makes was found on a coarser k-mesh. Here k is in the reciprocal axes of the conventional cell."]}, "run_times": {"this_calculation": ["r²SCAN DFPT permittivity and Born charges with their ground state (12 atoms, 60 k-points, further k-points of its own for the field's response): 34 s on 16 vCPUs (AMD EPYC).", "r²SCAN-based global hybrid single point with band energies, 2 runs (12 atoms): 38 s (32 k-points, bands at 2 k-points) and 1.7 min (20 k-points, bands at 4 k-points) on 16 vCPUs (AMD EPYC).", "r²SCAN+SOC single point with band energies (12 atoms, 24 k-points, with a search for the band edges over many further k-points): 30 s on 16 vCPUs (AMD EPYC).", "r²SCAN-based global hybrid+SOC single point with band energies (12 atoms, 20 k-points, bands at 1 k-point): 6.2 min on 16 vCPUs (AMD EPYC).", "Together these used 2.6 vCPU-hours."]}}